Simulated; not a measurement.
{"formula": "CaLaCr2O6", "space_group": "Pmn2_1", "property": "effective masses", "method": {"name": "r²SCAN+U without spin–orbit coupling or phonons, as the bare bands' conductivity masses, averaged over each edge's carriers at 300 K", "program": "The DFT code and BoltzTraP2 26.3.1"}, "notes": ["A carrier's mass is the harmonic mean over directions.", "The distance to the next band is the least at one k-point, among the states within 0.1 eV of the edge.", "The masses are averaged over magnetic domains.", "The moments are held in their order, which a real crystal may have lost at 300 K. Another order, even of nearly the same energy, can halve or double a heavy mass.", "These masses can depend strongly on the U, and with the same U two codes differed by a quarter in one of our tests. Real carriers in such a crystal may hop as small polarons, which are left out.", "The remaining notes are on the crystal's structure and ground state.", "In our tests on oxides, the gap in r²SCAN with a U missed measured ones by 0.5 eV on average, and was about as often too wide as too narrow.", "r²SCAN+U can choose the wrong magnetic order, or give one to a crystal that really has none."], "caution": "Some of these results are doubtful; see the notes after them.", "values": {"electron_mass_mₑ": 1.9, "electron_masses_by_direction_mₑ": {"along b": 1.3, "along c": 1.4, "along a": 36}, "electron_density_of_states_mass_mₑ": 4.6, "effective_density_of_conduction_states_at_300_K_per_cm3": 2.5e+20, "distance_to_the_next_conduction_band_of_its_spin_eV": 0.0, "hole_mass_mₑ": 8.5, "hole_masses_by_direction_mₑ": {"along b": 7.5, "along c": 8.8, "along a": 9.2}, "hole_density_of_states_mass_mₑ": 11, "effective_density_of_valence_states_at_300_K_per_cm3": 8.6e+20, "distance_to_the_next_valence_band_of_its_spin_eV": 0.0}, "structure": {"cell": {"a": 7.723, "b": 5.372, "c": 5.375}, "sites": [["Ca", "2a", 0, 0.2157, 0], ["La", "2a", 0, 0.7287, 0.4919], ["Cr", "4b", 0.2496, 0.2512, 0.4942], ["O", "2a", 0, 0.2602, 0.5642], ["O", "2a", 0, 0.764, 0.9352], ["O", "4b", 0.2132, 0.4653, 0.2083], ["O", "4b", 0.2189, 0.9705, 0.2732]], "relaxed_in": "r²SCAN+U (U = 1 eV on Cr)", "starting_structure": "a calculated one from the Materials Project"}, "ground_state": {"method": "r²SCAN+U", "program": "dft", "energy_above_hull_meV_per_atom": 23, "magnetic_order": "antiferromagnetic"}, "notes_on_the_results": {"notes": ["The gap of these bands, 0.28 eV, is well under HSE06's, 1.65, but HSE06 can overstate the gaps of such compounds, so either may be the nearer.", "The real crystal may be a metal, without these band edges.", "The magnetic cell is twice as large as the crystal's primitive cell. That folds the bands, so the next band can be the same one, brought from another wavevector.", "The remaining notes are on the crystal's structure and ground state.", "In its magnetic order, a distortion strains the crystal by up to 0.7% and shifts atoms by up to 0.03 Å, which is averaged out in the structure that is given."], "on_the_method": {"known_error": "We have no test on magnets or on bands as narrow as its holes', whose masses depend strongly on the functional and the U, and whose real carriers often hop as small polarons."}}, "run_times": {"this_property": ["r²SCAN+U single point with band energies, 8 runs (40 atoms, 240 k-points, spin-polarised): from 3.5 min (bands at 46 k-points) to 9.3 min (bands at 261 k-points) on 16 vCPUs (AMD EPYC), summing to 49 min.", "BoltzTraP2, band interpolation and Boltzmann transport (40 atoms, 20 bands, 589 irreducible k-points): 20 s on 4 vCPUs (AMD EPYC).", "Together these used 13 vCPU-hours."]}}